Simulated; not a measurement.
{"formula": "SrRhAl5", "space_group": "P4/mmm", "property": "optical response and colour of a metal", "method": {"name": "r²SCAN", "program": "dft", "known_error": "In our tests on 21 metals, its reflectance near 633 nm missed the measured one by 4 percentage points in the median, but by 19 to 28 in copper, TiN and AuAl₂, and in an earlier test by 38 in VN."}, "notes": ["The spectrum is that of independent particles, without local fields or spin–orbit coupling. The free electrons' damping isn't calculated, but taken as 0.1 eV. The transitions between bands are smeared by 0.1 eV, and their lifetimes, which would smooth peaks and dips, are left out.", "A reflectance is a flat surface's at normal incidence, and the colour is that of its mirror reflection in daylight. They and ε are means over polarisations. The film is free-standing and has that mean ε, and the sunlight is AM1.5G. The sphere is far smaller than the wavelength, and a value for a range is a mean over photon energy. The dip is the lowest clear local minimum from 390 to 750 nm, and its place is only rough.", "The lowest plasmon is taken as the first energy at which ε₁ rises through zero with an ε₂ under 2, or under 5 if that zero is sharp. The strongest peak of energy loss can lie far higher. Over 8 eV ε₁ often grazes zero, so the plasmon can be many eV wide, and another zero could have counted. Its energy hasn't been tested against measurement."], "structure": {"cell": {"a": 4.365, "c": 7.083}, "sites": [["Sr", "1a", 0, 0, 0], ["Rh", "1b", 0, 0, 0.5], ["Al", "1c", 0.5, 0.5, 0], ["Al", "4i", 0, 0.5, 0.3123]], "relaxed_in": "r²SCAN", "starting_structure": "a calculated one from the Alexandria database"}, "values": {"unscreened_plasma_energy_of_free_electrons_eV": 4.79, "least_unscreened_plasma_energy_over_polarisations_eV": 3.78, "polarisation_of_plasmon_and_onset": "across c", "lowest_plasmon_eV": 14.62, "interband_onset_eV": null, "reflectance_percent": {"450 nm": 57, "550 nm": 58, "633 nm": 58, "650 nm": 57}, "permittivity_at_633_nm": {"ε1": -0.68, "ε2": 24}, "dip_in_reflectance": {"wavelength_nm": 700, "reflectance_percent": 55}, "interband_ε2": {"0.5 eV": 32, "0.75 eV": 33, "1 eV": 29, "1.25 eV": 25, "1.5 eV": 23, "2 eV": 24, "3 eV": 12, "5 eV": 8.1}, "plasmonic_quality_−ε1/ε2_at_633_nm": 0.03, "colour_CIELAB": {"L*": 81, "a*": -1, "b*": 1, "C*": 1}, "sunlight_absorbed_by_an_opaque_piece_percent": 40, "daylight_through_a_10_nm_film_percent": 20, "width_of_hyperbolic_range_eV": 0.0, "absorption_of_a_small_sphere_in_water_um2_per_um3": {"400 to 700 nm": 16, "700 to 1350 nm": 5.6}, "mean_interband_ε2_from_800_to_2500_nm": 29}, "ground_state": {"method": "r²SCAN", "program": "dft", "energy_above_hull_meV_per_atom": 172, "magnetic_order": "none"}, "notes_on_the_results": {"notes": ["The free electrons' plasma energy is 4.79 eV (5.2 across c and 3.8 along c). The plasmon is given for light polarised across c, where the crystal conducts best. That polarisation's ε₁ first rises through zero at 1.66 eV, but with an ε₂ of 18 that is too damped to count as a plasmon. The lowest zero that is sharp, or has little loss, is the plasmon at 14.62 eV.", "Up to 8 eV, the mean ε₂ of the transitions between bands has a local peak of 36 at 0.6 eV. For light polarised across c, the ε₂ of the transitions between bands is already over 1 at 0.3 eV, the lowest energy that is looked at, so no onset is given. A clear window, in which it stays under 1 just above the plasmon, is looked for only where the plasmon lies under 5 eV.", "At 633 nm, by axis, ε is 2.5 + 24i across c and −7.1 + 24i along c. Depending on the polarisation, it reflects 55% across c and 63% along c, a contrast of 8 points.", "The absorption of a small sphere of it in water has no strong, clear peak between 0.5 and 5 eV, but rises to 69 μm² per μm³ by 5 eV. The sphere's plasmon needs ε₁ near −3.5 and a small ε₂.", "From 0.70 eV to 1.65 eV, ε₁ is negative for one polarisation and positive for another, and that is the widest of several such stretches. But to count as hyperbolic it has to be larger in size than ε₂ in both, and no such range is 0.05 eV wide. Within that stretch it comes nearest at 0.97 eV, where ε is −15 + 32i across c and 14 + 29i along c."]}, "run_times": {"this_property": ["r²SCAN single point with independent-particle optics (7 atoms, 432 k-points, 73 bands, k·p interpolation between the k-points): 61 s on 4 vCPUs (Intel Xeon)."]}}